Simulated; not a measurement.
{"formula": "Ti3B3N", "space_group": "Cmcm", "property": "relaxed structure and formation energy", "method": {"name": "r²SCAN", "program": "dft", "known_error": "On alloys and other crystals with few anions or none in our tests, it missed measured formation enthalpies by 0.05 eV per atom and volumes by 1.5% on average. Its competing phases and elements may have used one too. Put on one zero, their energies agreed within 0.13 meV per atom in nine of ten, but about one magnetic run in fifty ended in another state."}, "notes": ["A learned potential took the relaxation's first steps, and DFT finished it. No distortion of lower symmetry was looked for, except any that an order of spins or orbitals brings, so the crystal may be unstable against one.", "The hull is built from a list of measured and predicted phases of these elements, in the same method. Most of those were relaxed by a learned potential and then loosely by DFT, which in a few left the potential's cell as it was.", "In our tests the cohesive energies of 22 transition metals missed by 0.4 eV per atom on average, and a compound carries its elements' errors in proportion.", "The states at the Fermi level are averaged over about 0.1 eV.", "A label such as Ti1 counts that element's sites, in the structure's order.", "Our list of phases has no other structure of this formula, so none was compared."], "structure": {"cell": {"a": 3.179, "b": 27.504, "c": 3.015}, "sites": [["Ti", "4c", 0, 0.0477, 0.25], ["Ti", "4c", 0, 0.714, 0.25], ["Ti", "4c", 0, 0.8596, 0.25], ["B", "4c", 0, 0.4202, 0.25], ["B", "4c", 0, 0.484, 0.25], ["B", "4c", 0, 0.6133, 0.25], ["N", "4c", 0, 0.7875, 0.25]], "relaxed_in": "r²SCAN", "before_relaxation": {"source": "a calculated one, made by putting other elements into a structure from the Materials Project or the Crystallography Open Database and relaxing it with the learned potential PET-OMat", "space_group": "Cmcm", "cell": {"a": 3.173, "b": 27.683, "c": 3.024}, "sites": [["Ti", "4c", 0, 0.0474, 0.25], ["Ti", "4c", 0, 0.714, 0.25], ["Ti", "4c", 0, 0.8601, 0.25], ["B", "4c", 0, 0.4203, 0.25], ["B", "4c", 0, 0.4841, 0.25], ["B", "4c", 0, 0.6128, 0.25], ["N", "4c", 0, 0.7878, 0.25]]}}, "values": {"formation_energy_eV_per_atom": -1.295, "energy_above_hull_meV_per_atom": 20, "cohesive_energy_eV_per_atom": 6.64, "band_gap_eV": 0.0, "states_at_fermi_level_per_eV_per_atom": 0.28, "unenhanced_sommerfeld_coefficient_mJ_per_K2_per_mol_of_atoms": 0.65, "density_g_per_cm3": 4.79, "volume_Å3_per_atom": 9.41, "magnetic_order": "none", "dimensions_of_bonding": 3, "is_polar": false, "nearest_neighbours_Å": {"B–B": 1.75, "Ti–N": 1.98, "Ti–B": 2.3}, "neighbours": {"Ti1": "12 B (8 at 2.36, 2 at 2.37 and 2 at 2.40 Å) and 8 Ti at 2.96 to 3.18 Å", "Ti2": "5 N (1 at 2.02 and 4 at 2.19 Å), 1 B at 2.77 Å and 12 Ti at 2.95 to 3.18 Å [TiN₅B octahedron, uneven bonds, angles 87 to 93°]", "Ti3": "1 N at 1.98 Å, 6 B (2 at 2.30 and 4 at 2.31 Å) and 10 Ti at 2.96 to 3.18 Å", "B1 and B2": "3 B at 1.75 to 1.77 Å and 6 Ti at 2.30 to 2.37 Å", "B3": "2 B at 1.77 Å (117° apart) and 6 Ti (4 at 2.31 and 2 at 2.40 Å)", "N": "6 Ti (1 at 1.98, 1 at 2.02 and 4 at 2.19 Å)"}, "lowest_mixture_of_other_formulas": [{"formula": "TiB2", "space_group": "P6/mmm", "share_of_atoms": 0.643, "formation_energy_eV_per_atom": -1.115, "structure_is_from": "the Materials Project"}, {"formula": "Ti6N5", "space_group": "C2/m", "share_of_atoms": 0.196, "formation_energy_eV_per_atom": -1.854, "structure_is_from": "Alexandria"}, {"formula": "Ti2N", "space_group": "P4_2/mnm", "share_of_atoms": 0.161, "formation_energy_eV_per_atom": -1.458, "structure_is_from": "the Materials Project"}], "energy_above_that_mixture_meV_per_atom": 20}, "notes_on_the_results": {"notes": ["The formation energy is relative to ω-Ti (lower in r²SCAN than its usual form), α-rhombohedral B and N₂ molecules.", "No lower state came from starting with parallel spins.", "It has no gap, as the valence and conduction bands overlap, by at least 0.68 eV."]}, "run_times": {"relaxation_and_ground_state": ["The learned potential PET-MAD, first guess at the structure, which DFT may not use (14 atoms): 13 s on 4 vCPUs (Intel Xeon).", "r²SCAN single point, 4 runs (14 atoms): from 6 s (252 k-points, light settings) to 14 s (252 k-points, spin-polarised, light settings) on 4 vCPUs, summing to 37 s.", "r²SCAN single point (14 atoms, 640 k-points): 26 s on 16 vCPUs (Intel Xeon).", "r²SCAN relaxation, 2 runs (14 atoms, 5 steps): 11 s (640 k-points) and 14 s (288 k-points) on 16 vCPUs (AMD EPYC).", "r²SCAN single point with band energies, 2 runs (14 atoms, 324 k-points): 9 s (bands at 308 k-points) and 25 s (bands at 962 k-points) on 16 vCPUs (AMD EPYC).", "r²SCAN single point with band energies (14 atoms, 324 k-points, bands at 31 k-points): 22 s on 4 vCPUs (Intel Xeon).", "Together these used 27 vCPU-minutes."]}}